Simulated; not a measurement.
{"formula": "NdClF2", "space_group": "Cmcm", "property": "band gap", "method": {"name": "HSE06, without phonons or spin–orbit coupling", "program": "our DFT code"}, "notes": ["HSE06's band edges were sought on its k-mesh, at points where the ground state's bands lie at or near their edges, and where its own levels pointed to a narrower gap. So a place that symmetry doesn't fix is usually taken from those bands, and is only rough.", "Real 4f levels can lie within the gap, and absorb light below it.", "Coordinates of k are in the reciprocal axes of the conventional cell.", "The remaining notes are on the crystal's structure and ground state.", "Nd is calculated as trivalent, with its 4f electrons held in the core, so their moment and levels are left out. Its PAW file is pslibrary's, regenerated with an added f projector that was set by agreement with VASP."], "values": {"band_gap_eV": 6.61, "gap_type": "indirect", "valence_top_at": "near k = (0.32, 0, 0)", "conduction_bottom_at": "zone-boundary point k = (0, 1, 0)", "least_direct_gap_eV": 6.72, "least_direct_gap_at": "zone-boundary point k = (0, 1, 0)"}, "structure": {"cell": {"a": 3.913, "b": 10.119, "c": 7.07}, "sites": [["Nd", "4c", 0, 0.2351, 0.25], ["Cl", "4c", 0, 0.9513, 0.25], ["F", "8f", 0, 0.32, 0.5659]], "relaxed_in": "r²SCAN", "starting_structure": "a calculated one from the Open Quantum Materials Database"}, "ground_state": {"method": "r²SCAN", "program": "our DFT code", "energy_above_hull_meV_per_atom": 0, "band_gap_eV": 5.71, "magnetic_order_without_4f_moments": "none"}, "notes_on_the_results": {"on_the_method": {"known_error": "In our tests on 19 halides to which it gave over 6 eV, HSE06 was 2 eV narrower than the measured gap on average."}}, "run_times": {"this_property": ["Our DFT code, HSE06 single point with band energies (8 atoms, 45 k-points, bands at 8 k-points): 29 s on 16 vCPUs (AMD EPYC)."]}}